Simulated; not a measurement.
{"formula": "Y6AgIn", "space_group": "I4/mmm", "property": "a calculation that gave no result", "of": {"calculation": "magnetocrystalline anisotropy", "settings": {"functional": "r2SCAN", "self-consistent": false}}, "method": {"name": "magnetocrystalline anisotropy, for the crystal as relaxed in r²SCAN", "program": "dft"}, "caution": "The crystal's structure or ground state is in some doubt; see the notes after the results.", "structure": {"cell": {"a": 5.324, "c": 16.573}, "sites": [["Y", "4e", 0, 0, 0.2518], ["Y", "8g", 0, 0.5, 0.109], ["Ag", "2a", 0, 0, 0], ["In", "2b", 0, 0, 0.5]], "relaxed_in": "r²SCAN", "starting_structure": "a calculated one from the Alexandria database"}, "ground_state": {"method": "r²SCAN", "program": "dft", "energy_above_hull_meV_per_atom": 41, "magnetic_order": "antiferromagnetic"}, "notes_on_the_results": {"notes": ["The anisotropy is not settled, since the spins' response to spin–orbit coupling could not be solved.", "The remaining notes are on the crystal's structure and ground state.", "DFT often gives a metal weak moments that the real one lacks, so this one's may not be real."]}, "run_times": {"this_calculation": ["r²SCAN single point with force-theorem magnetic anisotropy, stopped by an error (16 atoms, 147 k-points, spin-polarised): 70 s on 16 vCPUs (AMD EPYC)."]}}